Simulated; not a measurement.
{"formula": "AcFeCoB2", "space_group": "I-4m2", "property": "magnetic ground state among collinear orders", "method": {"name": "r²SCAN", "program": "dft", "known_error": "On metals of V to Ni other than oxides and halides in our tests, it told rightly whether a magnet has a net moment or is an antiferromagnet in 82 of 96, made strong magnets' net moments 14% too large on average, and gave moments to 13 of 22 that have no magnetic order."}, "notes": ["The moments are spins alone, and a site's is that within a sphere whose radius is about 0.4 of its atom's shortest bond.", "The values with spin–orbit coupling rest on a further run, with no atom moved and the spins started along c. All the others leave it out.", "Moments that are too large can reverse the polarisation's sign, as they do in iron.", "r²SCAN puts the magnetic metals Cr, Fe and Co too low in energy beside many of their compounds, so one that has been made can seem unstable, most of all where that element is among its competing phases.", "In our tests r²SCAN made most magnetic metals' net moments too large, a few by over half. A weak moment can be several times too large, and even a large one may not be real."], "caution": "Some of these results are doubtful; see the notes after them.", "values": {"magnetic_order": "ferrimagnetic", "kind_of_order_is_decided_in_this_method": false, "net_moment_μB_per_formula_unit": 0.22, "magnetisation_T": 0.036, "site_moments_μB": {"Fe": 0.76, "Co": -0.41, "B": -0.03}, "spin_polarisation_at_fermi_level_percent": -20, "with_spin_orbit": {"sizes_of_spin_moments_μB": {"Fe": 0.58, "Co": 0.34}, "net_spin_moment_μB_per_formula_unit": 0.14}, "without_it_on_the_same_k_points": {"sizes_of_spin_moments_μB": {"Fe": 0.6, "Co": 0.36}, "net_spin_moment_μB_per_formula_unit": 0.14}, "list_of_orders": [{"order": "spins opposed in all of the Co–Fe pairs at 2.61 Å and none at 5.22 Å (0.4 μB on Fe and 0.2 μB on Co)", "energy_meV_per_magnetic_atom": -0.4}, {"order": "the ground state's order (spins opposed in all of the Co–Fe pairs at 2.61 Å and all at 5.22 Å)", "energy_meV_per_magnetic_atom": -0.1}, {"order": "no moments", "energy_meV_per_magnetic_atom": 0}]}, "structure": {"cell": {"a": 3.692, "c": 10.483}, "sites": [["Ac", "2a", 0, 0, 0], ["Fe", "2c", 0, 0.5, 0.25], ["Co", "2d", 0, 0.5, 0.75], ["B", "4e", 0, 0, 0.3198]], "relaxed_in": "r²SCAN", "starting_structure": "a calculated one from the Alexandria database"}, "ground_state": {"method": "r²SCAN", "program": "dft", "energy_above_hull_meV_per_atom": 121}, "notes_on_the_results": {"notes": ["By their coarse meshes of k-points, the list's energies can be several meV off.", "The polarisation is averaged over about 0.1 eV, and is negative since it favours the minority spin.", "The magnetic order is undecided, since the lowest states are too close to rank with confidence. The values are for one of them. Spins are opposed in all of the Co–Fe pairs at 2.61 Å and in none of the Co–Co pairs at 3.69 Å. DFT often gives a metal weak moments that the real one lacks, so this one's may not be real.", "This is the lowest state found from 17 collinear starts. The list's distances and energies, per Fe or Co atom, are from rougher runs with fewer k-points, on the structure relaxed from parallel spins. With the two compared states relaxed and with the full k-points, this state lies 0.3 meV per Fe or Co atom below the state without moments. The order that is lowest in the list ends 0.2 meV per Fe or Co atom above this one."]}}